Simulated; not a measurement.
{"subject": "A step of wet etching: the Ge–H bond of GeH(SiH₃)₂–H, attacked in water by peracetic acid, as an oxidant, with 3 further water molecules", "context": "The cluster is a free molecule that stands for one site of SiGe, with no lattice to hold it. The etchant is met in mixtures of HF, H₂O₂ and acetic acid. Clusters and etchants are crossed systematically, so this needn't be a workable etch, and one step's rate isn't a film's etch rate.", "cluster_smiles": "[SiH3][GeH:1]([SiH3])[H:2]", "etchant_smiles": "[OH:3][O:4]C(C)=O", "numbered_atoms": "1 is the centre, 2 leaves it, and 3 or an atom like it attacks, and parts from 4. Protons on N, O, S and halogens are free to move, so the names are of the starting forms.", "total_charge": 0, "method": {"search": "A learned potential (OrbMol-v2), with a correction for the solvent that we fitted to DFT, searched at random for the complexes, intermediates and saddles, with protons passing directly or by way of the other molecules. It kept only paths on which the named etchant breaks the named bond, though a water may bind the centre too, and which leave the cluster's other bonds whole. So an attack by another of the molecules, on another bond or on a capping group may be faster. Most of that search ran on a quicker network that we taught to copy the potential, which then refined the lowest. All structures are closed shells, so no path by way of radicals, or of the solid's own electrons and holes, was searched.", "structures_and_vibrations": "B3LYP-D4 in PySCF, in a C-PCM continuum of water with SMD's radii (but at least 2 Å for metals), then converged the lowest candidates, followed each saddle downhill to both its ends by relaxations in short steps, and gave the vibrations, by differences of its forces. Its basis is def2-SVP on H to F, and def2-TZVP on heavier atoms without the main groups' f functions, with diffuse functions on N, chalcogens and halogens. Every structure, vibration and energy here is from DFT or beyond. ", "energies": "Final energies are single points by PySCF, in the def2-TZVPD basis with density fitting, in SMD's continuum of water at 25 °C, with SMD18's radii for Br and I and at least 2 Å for each metal. Elements past Kr have def2's scalar-relativistic core potentials, and there is no other relativity, no spin–orbit coupling and no counterpoise correction. The second continuum is C-PCM, with 1.2 times the van der Waals radii (1.32 Å for H, and at least 2.4 Å for metals) and no surface tensions. The values in a vacuum are on the same structures. There most ions with two or more negative charges don't bind their last electrons, which only the basis holds in. CCSD(T) is a composite estimate of its basis limit in a vacuum, with ωB97M-V's solvation energy added: Hartree–Fock in quadruple zeta, MP2's correlation extrapolated from triple and quadruple zeta (both by PySCF), and Psi4's DLPNO-CCSD(T) less its local MP2 in triple zeta, with its normal cut-offs, but for a tight one on pairs and looser ones on triples. The bases are jun-cc-pV(n+d)Z for H, B to F and Al to Cl, cc-pwCVnZ for the d block, and aug-cc-pwCVnZ less its highest diffuse shell for the heavier p block, with core potentials from Cu on. The d block's outer cores and the heavier p block's d shells are correlated, and other cores are frozen. On 14 small reactions of ours, the local approximation was 0.014 eV (0.6% of their mean size) from canonical CCSD(T) on average, and at most 0.04 eV (3%), and bound every complex a little too weakly.", "charges_and_bond_orders": "Charges, Wiberg's bond orders (both in intrinsic atomic orbitals) and frontier levels are ωB97M-V's in SMD. Atoms are numbered by their lines in that point's own structure, and angles are in degrees.", "free_energies": "A free energy adds to each method's energy the zero-point and thermal terms of a rigid rotor and harmonic oscillator, with Grimme's free-rotor entropy for soft modes, at 1 mol/L. Each state is the lowest arrangement that was found for it, with no symmetry number or entropy of conformers, so values are for one bond. Changes of conformer and of hydrogen bonds, the moves of protons away from an intermediate's centre or within the reactants' and products' complexes, and a metal's uptake of water are all taken to be fast.", "barriers_and_rates": "The barrier is the largest rise in free energy along the path, from the separate reactants, their complex, or any intermediate that is reached before that rise's top. B3LYP-D4, with estimated thermal terms, judges which minima off the path are so reached. But where such a minimum seemed deep enough to raise the barrier, and its way in lay within about 30 kJ/mol of that top, ωB97M-V at 25 °C settles it for all methods. Every method's barrier is along the path that is lowest by ωB97M-V, which needn't be its own lowest. Rates are Eyring's, with no tunnelling or recrossing. The continuum is that of pure water at 25 °C at every temperature, which is a rough stand-in for a hot or concentrated bath, and its own entropy is counted in the energy. Bringing molecules together costs a gas's entropy here, so a barrier from the separate reactants probably grows too fast with temperature, by roughly 15 kJ/mol in 100 K, and these rates give no reliable activation energy."}, "known_errors": "These calculations missed their check against measurements, in every method. On 31 measured rates of molecules in water, ωB97M-V's barriers are 13 kJ/mol (17%) off on average, which is over a hundredfold in rate. It orders 49 of 53 clearly different pairs of molecules' rates rightly, but its differences are about as far off as the measured ones are large. Against 19 etch rates of Si, Ge and their compounds, each taken as one site's barrier, it's 27 kJ/mol (30%) off, and orders only 16 of 21 clear pairs rightly, so it doesn't predict selectivities. Its 22 activation energies are 30 kJ/mol (51%) too low on average. No molecule tested an oxidation, fluoride's attack on Si, or any bond of Si or Ge but Si–O, and nothing tested HfO₂, ZrO₂, a low-k film or any III–V compound but AlN. For bonds of Ge, ωB97M-V rightly makes SiGe slower than Si in TMAH, but with a barrier 40 kJ/mol (46%) too high. That of Ge in H₂O₂ is 57 (83%) too high, which wrongly makes it slower than Si there, though it really etches far faster. In our oxidations by peroxides, ωB97M-V is on average 14 kJ/mol (about 12% of the barrier) above CCSD(T) at 100 highest saddles whose O–O is over 1.7 Å, by up to 49, but on average level with it at 292 shorter ones. So a barrier with a long O–O is probably too high, and its choice between two mechanisms with unlike O–O lengths is unreliable. The products' complex is the lowest oxidised form that was found, which may lie further steps beyond the last saddle. In our own tests, three new searches in place of the one, with an earlier and less thorough way of following them up, moved 102 barriers by 4 kJ/mol (6%) on average, 13 of them by over 10, and by at most 26. Converging and vibrating the structures again in a triple-zeta basis on every atom moved 21 smaller cases' barriers by 1.2 kJ/mol (1.4%) on average, and by at most 4. The forces leave out the grid's response. Adding it, on a finer grid, moved 34 structures' free energies by 0.3 kJ/mol on average (0.4% of a typical barrier), and by at most 3.", "separate_reactants": {"about": "The zero of every level is the cluster alone at 1 mol/L, and the etchant together with its waters at 1 mol/L, each in the continuum.", "cluster": {"centre": "Ge2", "centre's_charge": 0.05, "centre's_neighbours": [{"atoms": "Ge2–H7", "group": "H, which leaves", "length_ang": 1.545, "bond_order": 0.97, "charge": -0.07}, {"atoms": "Ge2–Si1", "group": "SiH₃", "length_ang": 2.391, "bond_order": 1.0, "charge": 0.44, "angle_from_the_leaving_atom": 109}, {"atoms": "Ge2–Si3", "group": "SiH₃", "length_ang": 2.391, "bond_order": 1.0, "charge": 0.44, "angle_from_the_leaving_atom": 109}, {"atoms": "Ge2–H8", "group": "H", "length_ang": 1.545, "bond_order": 0.97, "charge": -0.07, "angle_from_the_leaving_atom": 107}], "highest_filled_eV": -9.633, "lowest_empty_eV": 1.108}, "etchant_with_its_waters": {"molecules": "C₂H₄O₃ + 3 H₂O", "highest_filled_eV": -11.032}}, "mechanism": "oxidation in one step", "lowest_path_found": [{"point": "the reactants' complex", "molecules": "C₂H₄O₃ + GeSi₂H₈ + 3 H₂O", "free_energy_at_25_C_kJ_per_mol": {"ωB97M-V": 24.0, "PBE0-D3(BJ)": 22.9, "r²SCAN-D4": 25.1, "LC-ωPBE-D3(BJ)": 22.1, "ωB97M-V in C-PCM": 37.5}, "energy_without_thermal_terms_by_ωB97M-V_kJ_per_mol": -30.7, "centre": "Ge2", "centre's_charge": 0.05, "centre's_neighbours": [{"atoms": "Ge2–H4", "group": "H, which leaves", "length_ang": 1.54, "bond_order": 0.96, "charge": -0.07}, {"atoms": "Ge2–Si1", "group": "SiH₃", "length_ang": 2.392, "bond_order": 1.0, "charge": 0.44, "angle_from_the_leaving_atom": 110}, {"atoms": "Ge2–Si3", "group": "SiH₃", "length_ang": 2.39, "bond_order": 1.0, "charge": 0.43, "angle_from_the_leaving_atom": 111}, {"atoms": "Ge2–H16", "group": "H", "length_ang": 1.546, "bond_order": 0.97, "charge": -0.07, "angle_from_the_leaving_atom": 107}]}, {"point": "saddle 1", "what": "Between the two ends of its descents, Ge2–O5 forms, H4–O5 forms, Ge2–H4 breaks, O5–O6 breaks, H20 moves from O11 to O6 and H26 moves from O5 to O11.", "unstable_mode_per_cm": "776i", "that_mode_mostly_changes": ["H4–O5", "Ge2–H4"], "free_energy_at_25_C_kJ_per_mol": {"ωB97M-V": 131.8, "PBE0-D3(BJ)": 101.7, "r²SCAN-D4": 69.3, "LC-ωPBE-D3(BJ)": 151.5, "ωB97M-V in C-PCM": 142.0}, "energy_without_thermal_terms_by_ωB97M-V_kJ_per_mol": 87.3, "centre": "Ge2", "centre's_charge": 0.1, "centre's_neighbours": [{"atoms": "Ge2–H4", "group": "H, which leaves", "length_ang": 1.638, "bond_order": 0.67, "charge": 0.03}, {"atoms": "Ge2–Si1", "group": "SiH₃", "length_ang": 2.391, "bond_order": 0.99, "charge": 0.45, "angle_from_the_leaving_atom": 109}, {"atoms": "Ge2–Si3", "group": "SiH₃", "length_ang": 2.394, "bond_order": 0.98, "charge": 0.46, "angle_from_the_leaving_atom": 104}, {"atoms": "Ge2–O5", "group": "OH(O)", "length_ang": 3.015, "bond_order": 0.11, "charge": -0.43, "hydrogen_bonds_accepted": 0, "angle_from_the_leaving_atom": 5}, {"atoms": "Ge2–H16", "group": "H", "length_ang": 1.545, "bond_order": 0.96, "charge": -0.06, "angle_from_the_leaving_atom": 104}], "other_changing_bonds": [{"atoms": "H4–O5", "length_ang": 1.39, "bond_order": 0.26}, {"atoms": "O5–O6", "length_ang": 1.732, "bond_order": 0.64}], "other_imaginary_modes_counted_as_real_per_cm": ["15i"]}, {"point": "the products' complex", "molecules": "GeSi₂H₈O + C₂H₄O₂ + 3 H₂O", "free_energy_at_25_C_kJ_per_mol": {"ωB97M-V": -332.6, "PBE0-D3(BJ)": -331.5, "r²SCAN-D4": -326.2, "LC-ωPBE-D3(BJ)": -335.0, "ωB97M-V in C-PCM": -323.8}, "energy_without_thermal_terms_by_ωB97M-V_kJ_per_mol": -392.7, "centre": "Ge2", "centre's_charge": 0.47, "centre's_neighbours": [{"atoms": "Ge2–H4", "group": "H(O), which leaves", "length_ang": 2.876, "bond_order": 0, "charge": 0.38}, {"atoms": "Ge2–Si1", "group": "SiH₃", "length_ang": 2.4, "bond_order": 0.97, "charge": 0.42}, {"atoms": "Ge2–Si3", "group": "SiH₃", "length_ang": 2.394, "bond_order": 0.98, "charge": 0.44}, {"atoms": "Ge2–O5", "group": "OH", "length_ang": 1.855, "bond_order": 0.69, "charge": -0.8, "hydrogen_bonds_accepted": 1}, {"atoms": "Ge2–H16", "group": "H", "length_ang": 1.545, "bond_order": 0.94, "charge": -0.08}]}], "barrier": {"at_25_C_kJ_per_mol": {"ωB97M-V": 131.8, "PBE0-D3(BJ)": 101.7, "r²SCAN-D4": 69.3, "LC-ωPBE-D3(BJ)": 151.5, "ωB97M-V in C-PCM": 142.0}, "range_over_the_methods_kJ_per_mol": 82.2, "that_range_as_percent_of_ωB97M-V's_barrier": 62, "by_ωB97M-V_it_runs": "from the separate reactants to saddle 1", "its_parts_by_ωB97M-V_kJ_per_mol": {"energy_in_a_vacuum": 95.8, "the_continuum": -8.6, "zero_point_energy": -4.1, "thermal_enthalpy": 2.7, "minus_T_times_entropy": 45.9}, "the_same_rise_by_the_structures'_B3LYP-D4_kJ_per_mol": 91.3}, "rates": [{"celsius": 25, "barrier_by_ωB97M-V_kJ_per_mol": 131.8, "log10_of_the_rate_per_second_with_1_mol_per_L_of_etchant": {"ωB97M-V": -10.3, "PBE0-D3(BJ)": -5.0, "r²SCAN-D4": 0.6, "LC-ωPBE-D3(BJ)": -13.7, "ωB97M-V in C-PCM": -12.1}, "log10_of_the_dilute_rate_constant_from_the_separate_reactants_by_ωB97M-V_L_per_mol_s": -10.3}, {"celsius": 80, "barrier_by_ωB97M-V_kJ_per_mol": 140.9, "log10_of_the_rate_per_second_with_1_mol_per_L_of_etchant": {"ωB97M-V": -8.0, "PBE0-D3(BJ)": -3.5, "r²SCAN-D4": 1.3, "LC-ωPBE-D3(BJ)": -10.9, "ωB97M-V in C-PCM": -9.5}}], "net_reaction": {"about": "That bond's reaction with the neutral reagent, between separate molecules in the continuum with no explicit water, each at 1 mol/L but for water, which is pure. The path's own products may differ from these, as by taking up water. Against eight measured equilibria, ωB97M-V's net reactions are 28 kJ/mol (109%) too favourable for the four in which HF replaces a borate's OH, and 6 (47%) off on average for the rest.", "smiles": "CC(=O)OO + [SiH3][GeH2][SiH3] >> CC(=O)O + [OH][GeH]([SiH3])[SiH3]", "free_energy_at_25_C_kJ_per_mol": {"ωB97M-V": -349.4, "PBE0-D3(BJ)": -342.7, "r²SCAN-D4": -336.5, "LC-ωPBE-D3(BJ)": -350.7, "CCSD(T)": -355.4, "ωB97M-V in C-PCM": -340.7}, "energy_without_thermal_terms_by_ωB97M-V_kJ_per_mol": -357.4}, "starts_in_the_search": 7990, "doubts": ["Some of these results are doubtful; see the notes after them."], "series": ["Ge–H, with H or SiH₃ on the centre, in which what changes is the number of SiH₃ groups on the centre", "MH–H with two M′H₃ groups, in which what changes is the elements M and M′", "GeH(SiH₃)₂–H with each etchant"], "structures_ang": {"the separate cluster": ["Si -1.481 -1.152 -0.720", "Ge -0.502 0.791 0.270", "Si 1.864 0.550 0.514", "H -1.223 -2.344 0.131", "H -2.951 -0.991 -0.875", "H -0.888 -1.396 -2.061", "H -0.806 2.025 -0.609", "H -1.141 1.042 1.655", "H 2.465 1.764 1.126", "H 2.170 -0.618 1.382", "H 2.494 0.328 -0.813"], "the reactants' complex": ["Si -0.135 3.041 1.945", "Ge -0.571 2.016 -0.172", "Si -2.473 0.576 -0.040", "H 0.674 1.244 -0.647", "O 2.215 -1.994 -0.758", "O 1.846 -1.161 -1.860", "C 0.527 -1.210 -2.148", "C 0.221 -0.383 -3.359", "O -0.279 -1.854 -1.509", "O -0.315 -3.030 1.023", "O 2.492 -0.239 1.157", "O 0.426 -1.019 2.712", "H 1.138 3.810 1.921", "H -1.241 3.970 2.295", "H -0.040 2.007 3.008", "H -0.846 3.123 -1.215", "H -3.627 1.350 0.492", "H -2.848 0.040 -1.373", "H -2.210 -0.556 0.883", "H 1.727 -0.443 1.760", "H -0.652 0.247 -3.137", "H 1.074 0.235 -3.662", "H -0.048 -1.068 -4.179", "H -0.222 -2.644 0.124", "H -1.250 -3.277 1.090", "H 2.339 -1.308 -0.016", "H 2.285 0.629 0.776", "H 0.076 -1.743 2.132", "H -0.284 -0.361 2.755"], "saddle 1": ["Si -1.946 -2.839 0.246", "Ge -1.027 -1.542 -1.540", "Si -2.505 -1.106 -3.372", "H -0.655 -0.050 -0.975", "O -0.314 1.096 -0.267", "O 0.082 2.591 0.514", "C 1.366 2.830 0.502", "C 1.704 4.184 1.091", "O 2.234 2.075 0.064", "O 2.582 -0.643 -0.230", "O -0.656 -0.051 2.071", "O 1.546 -1.625 2.101", "H -3.057 -2.094 0.886", "H -2.479 -4.104 -0.326", "H -0.906 -3.164 1.252", "H 0.329 -2.105 -2.023", "H -2.867 -2.386 -4.034", "H -3.738 -0.454 -2.864", "H -1.846 -0.213 -4.358", "H -0.565 0.612 2.772", "H 2.123 4.806 0.284", "H 2.480 4.044 1.857", "H 0.829 4.684 1.524", "H 2.349 0.314 -0.186", "H 2.061 -0.992 -0.970", "H -0.473 0.644 0.633", "H 0.141 -0.638 2.159", "H 1.263 -2.540 1.950", "H 1.945 -1.333 1.241"], "the products' complex": ["Si -1.247 -1.985 2.199", "Ge -1.393 0.390 1.881", "Si -3.344 1.211 0.763", "H -0.096 -0.075 -0.644", "O -0.057 0.820 0.668", "O 1.463 -1.887 -0.666", "C 0.616 -1.667 -1.531", "C 0.405 -2.552 -2.726", "O -0.202 -0.632 -1.490", "O 3.203 2.147 -0.629", "O 2.490 0.064 1.065", "O 0.606 3.102 -0.649", "H -1.516 -2.670 0.910", "H -2.249 -2.420 3.205", "H 0.114 -2.345 2.672", "H -1.058 1.179 3.165", "H -4.541 0.998 1.617", "H -3.516 0.479 -0.516", "H -3.187 2.661 0.482", "H 0.858 0.596 0.991", "H -0.590 -3.018 -2.652", "H 1.175 -3.331 -2.770", "H 0.418 -1.948 -3.645", "H 2.311 2.573 -0.677", "H 3.786 2.821 -0.250", "H 2.851 0.771 0.479", "H 2.242 -0.666 0.457", "H 0.244 2.311 -0.176", "H 0.211 3.070 -1.533"]}, "notes_on_the_results": {"doubts": ["The structures' own method gives a barrier 41 kJ/mol lower, so ωB97M-V's own saddle may lie elsewhere."]}, "run_times": ["search by a learned potential (OrbMol-v2) plus a model of solvation (29 atoms): 810 s on 32 vCPUs (AMD EPYC).", "convergence of saddles, with the descents to their ends, by B3LYP-D4 in C-PCM water, in PySCF (29 atoms): 958 s on 8 vCPUs (AMD EPYC).", "relaxation of the lowest candidates by B3LYP-D4 in C-PCM water, in PySCF, 2 runs (29 atoms): 491 to 541 s each on 8 vCPUs (AMD EPYC).", "vibrations by B3LYP-D4 in C-PCM water, in PySCF, 3 runs (29 atoms): 560 to 797 s each on 32 vCPUs (AMD EPYC).", "search by a learned potential (OrbMol-v2) plus a model of solvation, 3 runs (11 to 18 atoms): 15 to 634 s each on 16 vCPUs (AMD EPYC).", "relaxation of the lowest candidates by B3LYP-D4 in C-PCM water, in PySCF, 5 runs (8 to 18 atoms): 24 to 246 s each on 4 vCPUs (AMD EPYC).", "vibrations by B3LYP-D4 in C-PCM water, in PySCF, 4 runs (8 to 12 atoms): 50 to 249 s each on 4 vCPUs (AMD EPYC).", "vibrations by B3LYP-D4 in C-PCM water, in PySCF (18 atoms): 214 s on 16 vCPUs (AMD EPYC).", "search by a learned potential (OrbMol-v2) plus a model of solvation, 2 runs (8 to 9 atoms): 22 to 279 s each on 4 vCPUs (AMD EPYC).", "def2-TZVPD single points in PySCF, in four functionals in SMD water, and in ωB97M-V also in C-PCM and a vacuum, 3 runs (29 atoms): 541 to 684 s each on 8 vCPUs (AMD EPYC).", "def2-TZVPD single points in PySCF, in four functionals in SMD water, and in ωB97M-V also in C-PCM and a vacuum, 5 runs (8 to 18 atoms): 44 to 325 s each on 4 vCPUs (AMD EPYC)."]}